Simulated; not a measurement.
{"property": "core-level binding energies and their shifts (XPS)", "surface": "hydroxylated bixbyite In₂O₃(111), with 3.4 bridging OH per nm²", "species": "What this step leaves on the surface.", "step": "First ligand exchange, on hydroxylated bixbyite In₂O₃(111), with 3.4 bridging OH per nm²: Hf(NMe₂)₄ binds at O–H and loses NMe₂ as HNMe₂", "equation": "O–H* + Hf(NMe₂)₄ → O–Hf(NMe₂)₃* + HNMe₂", "notation": "A star marks what is bound to the surface. NMe₂ is dimethylamido.", "molecules": ["Hf(NMe₂)₄, tetrakis(dimethylamido)hafnium (TDMAH)", "HNMe₂, dimethylamine"], "structure_from": "r²SCAN+rVV10 in our DFT code relaxed it, after a search with a learned potential. In that functional the step's energy is -2.00 eV, where a negative one is downhill. That doesn't show that the step occurs, and the product may have lower forms.", "series": ["Core levels after a step on several surfaces: Hf(NMe₂)₄ binds at X–H and loses NMe₂ as HNMe₂, changing the surface", "Core levels after a step on hydroxylated bixbyite In₂O₃(111), with 3.4 bridging OH per nm²: M(NMe₂)₄ binds at O–H and loses NMe₂ as HNMe₂, changing the central atom M", "Core levels after a step on hydroxylated bixbyite In₂O₃(111), with 3.4 bridging OH per nm²: HfL₄ binds at O–H and loses L as HL, changing the ligand L"], "slab": "The slab was cut from the bulk crystal, with 3 trilayers, of which the lowest is held. Water was split on it, at places that were sought with the learned potential PET-MAD and ranked in r²SCAN+rVV10. Its back has the same ending, which is held too. Here its cell has 78 O, 48 In, 29 H, Hf, 6 C and 3 N in all, on 1.78 nm², which makes 0.56 of the added species per nm².", "definition": "A binding energy is the energy that takes one electron out of that atom's core shell, with the other electrons relaxed and the nuclei held, as in the main line of an X-ray photoelectron spectrum (XPS). It counts from the clean face's vacuum level, with the substrate's own lines held where they are on the clean face, as spectra are aligned in practice. A measured spectrum counts from the sample's Fermi level, and so lies several eV lower, so it's the distances between the lines here, the substrate's included, that compare with one. A shift is this line less the other, so that a positive one is a higher binding energy. Its initial-state part is the change in the depth of the shell's Kohn–Sham level without a hole, and its final-state part is the rest, which is negative where the hole is better screened. Satellites, multiplets and vibrations are left out.", "method": "Plane-wave PAW DFT in VASP 6.6.1, in r²SCAN, HSE06 and PBEsol, all on that one structure, with a cutoff of 450 eV, real-space projectors, Gaussian smearing of 0.05 eV, the Γ point, and the Coulomb kernel cut off across the vacuum. The PAW files are O, In_d, H, Hf_sv_GW, C and N_GW. Each energy is the difference of two self-consistent total energies, with and without the hole (ΔSCF). The hole is spherical and has no spin, and the rest of the core is frozen. The runs have no spin. The electron leaves the slab. Our own classical correction turns the thin slab, with a hole in every cell, into a thick solid with one hole. It treats the hole as a charge in a layered dielectric (after Komsa and Pasquarello, Phys. Rev. Lett. 110, 095505, 2013), whose permittivity is the slab's own answer to a field in r²SCAN. With a hole the bands' fillings are held, with few or no empty bands, so VASP's warnings of too few bands and of their order are expected. The energy is minimised until a step gains under 3 meV, or for at most 16 steps (twice, if those still gain over 30), in PBEsol from the ground state's orbitals, and then in each other functional from the last one's. That aims at the state which grows out of the ground state, though where the hole pulls an empty level down, electrons can drift into it. Charges are Bader's, from critic2, and count the hole's own. They're only a rough guide to a shift, since a hole makes its atom's basin swell, and the border between two atoms of one element moves easily. So a species' gain of Bader electrons overstates what the hole draws from the slab, most of all where its atom is bonded to the surface. A bond here is a distance within about 0.4 Å of the sum of two covalent radii.", "scale": "The calculation gives only differences, so each functional is made to match one measured line of each element, which no shift depends on: Hf 4f7/2 at 14.2 eV from the Fermi level in hafnium (as given by the X-Ray Data Booklet), with HSE06 made to match r²SCAN on HfCl4 gas instead; N 1s at 405.52 eV in NH3 gas (as given by Jana and Herbert, 2023); C 1s at 290.84 eV in CH4 gas (as given by Wang and Chong, 2025); O 1s at 539.9 eV in H2O gas (as given by Ozaki et al., 2016); In 3d5/2 at 443.9 eV from the Fermi level in indium (as given by the X-Ray Data Booklet), with HSE06 made to match r²SCAN on InMe3 gas instead. ", "known_errors": "Our lab check was on OH, water and small molecules on oxides, half of them on TiO₂. r²SCAN missed 14 measured shifts between two lines of one element in one sample by 0.30 eV on average, or 11% of their mean size (HSE06 by 0.31 eV and PBEsol by 0.29 eV), and by 1.1 at most, and had the right sign in 14 of the 14 of 0.2 eV or more. It missed 4 distances between lines of unlike elements by 0.34 eV on average, or 0.16% (HSE06 by 0.26 eV and PBEsol by 0.53 eV), and by 0.5 at most. That met our own marks. It had no case like this one, with such a species on this sort of substrate, so these values' errors may be larger. A transition metal's own line in a compound is less sure: r²SCAN missed 6 measured shifts of Ti, Cr, Fe and Co between gases by 0.45 eV on average, or 18% (HSE06 by 0.30 eV). The scale of Hf and In is set in a metallic crystal, and carries over to other materials less well. On such scales r²SCAN's binding energies of gases were off from measurements by -0.1 to +0.1 eV for Sn, -1.2 to -0.3 eV for Ti, -1.1 to -0.3 eV for Cr, +0.3 to +0.4 eV for Fe and +0.2 to +0.9 eV for Co (at most 0.3%), and no other element was tested. A distance between such a line and another element's has that error too, and shifts between like compounds should be surer. On the molecules by which we chose the PAW files, r²SCAN's shifts differed on average from those of all-electron PySCF, whose whole core relaxes, by 0.04 eV for Hf (2%; 3 molecules; 0.25 eV in the final-state part alone), 0.04 eV for N (1%; 8 molecules; 0.02 eV in the final-state part alone), 0.05 eV for C (1%; 10 molecules; 0.03 eV in the final-state part alone), 0.03 eV for O (2%; 8 molecules; 0.05 eV in the final-state part alone) and 0.04 eV for In (2%; 3 molecules; 0.08 eV in the final-state part alone). In tests on a few insulators and semiconductors, a line moved by 0.03 eV on average and 0.16 at most with the holes twice as far apart, at the same coverage (21 holes, in PBEsol); by 0.03 eV on average and 0.10 at most with a thicker slab (9 holes, in PBEsol); by 0.01 eV on average and 0.08 at most with a finer k-mesh (15 holes, in PBEsol); by 0.03 eV on average and 0.13 at most with a cutoff of 600 eV and exact projectors (9 holes, in r²SCAN). Between our thin slabs of one compound, the distance of the substrate's own lines from each other varies by up to about 0.4 eV (0.7 in SrTiO₃). No shift of a surface species from a free molecule was checked against measurements, and such a one also has the error of the face's vacuum level. The lines are for this coverage, and include the field of the species in the other cells. In three PBEsol tests outside metals, a quarter of the coverage moved a line by 0.14 to 0.37 eV, or 14 to 27% of the species' change to the vacuum level. A line also depends on its structure: bonds 0.02 Å shorter moved one molecule's Hf 4f by 0.22 eV.", "substrate": {"about": "Its own lines are of a hole on one atom near the clean slab's middle, which is only 4 Å under its outermost atoms, moved by their initial-state shifts to the mean of that element's atoms there.", "binding_energy_eV": {"In 3d5/2": {"r²SCAN": 448.24, "HSE06": 448.26, "PBEsol": 448.19}, "O 1s": {"r²SCAN": 533.87, "HSE06": 533.83, "PBEsol": 534.06}}, "standard_deviation_of_those_atoms'_levels_in_r²SCAN_eV": {"In": 0.26, "O": 0.22}, "electronic_permittivity_in_the_slab's_middle_in_r²SCAN": 4.4, "change_of_the_vacuum_level_from_the_clean_face's_in_r²SCAN_eV": 0.35}, "lines": [{"line": "Hf 4f7/2", "atom": "Hf1", "which_is": "Hf in C6H18HfN3, bonded to 3 N, and to 2 O of the surface", "atoms_like_it_with_itself": 1, "bond_lengths_ang": {"N": [2.02, 2.06, 2.19], "surface O": [2.04, 2.21]}, "height_over_the_clean_face's_outermost_heavy_atom_ang": 1.7, "binding_energy_eV": {"r²SCAN": 19.63, "HSE06": 19.61, "PBEsol": 19.36}, "shifts": [{"from": "free Hf(NMe2)4's Hf bonded to 4 N", "eV": {"r²SCAN": -0.56, "HSE06": -0.57, "PBEsol": -0.56}, "initial-state_part_in_r²SCAN_eV": 0.25, "final-state_part_in_r²SCAN_eV": -0.81}], "in_r²SCAN": {"bader_charge_without_and_with_the_hole_e": [2.45, 2.48], "species'_gain_of_bader_electrons_with_the_hole": 0.3, "correction_for_the_hole's_images_already_included_eV": 2.16}}, {"line": "N 1s", "atom": "N2", "which_is": "N in C6H18HfN3, bonded to 2 C and Hf", "atoms_like_it_with_itself": 3, "bond_lengths_ang": {"C": [1.46, 1.47], "Hf": [2.19]}, "hydrogen_bonds": ["accepted from O, 1.61 Å from the H"], "height_over_the_clean_face's_outermost_heavy_atom_ang": 2.0, "binding_energy_eV": {"r²SCAN": 401.81, "HSE06": 401.83, "PBEsol": 402.03}, "shifts": [{"from": "free Hf(NMe2)4's N bonded to 2 C and Hf", "eV": {"r²SCAN": -1.15, "HSE06": -1.18, "PBEsol": -1.1}, "initial-state_part_in_r²SCAN_eV": -0.25, "final-state_part_in_r²SCAN_eV": -0.9}], "in_r²SCAN": {"bader_charge_without_and_with_the_hole_e": [-1.29, -1.21], "species'_gain_of_bader_electrons_with_the_hole": 0.19, "range_of_the_like_atoms'_initial-state_shifts_from_this_one_eV": [-0.08, 0.04], "correction_for_the_hole's_images_already_included_eV": 2.16}}, {"line": "C 1s", "atom": "C3", "which_is": "C in C6H18HfN3, bonded to 3 H and N", "atoms_like_it_with_itself": 6, "bond_lengths_ang": {"H": [1.09, 1.1, 1.1], "N": [1.46]}, "height_over_the_clean_face's_outermost_heavy_atom_ang": 2.6, "binding_energy_eV": {"r²SCAN": 289.57, "HSE06": 289.57, "PBEsol": 289.58}, "shifts": [{"from": "free Hf(NMe2)4's C bonded to 3 H and N (the mean of 8 such atoms, at 290.92 eV in r²SCAN, which lie from 290.85 to 290.98)", "eV": {"r²SCAN": -1.35, "HSE06": -1.37, "PBEsol": -1.32}, "initial-state_part_in_r²SCAN_eV": -0.45, "final-state_part_in_r²SCAN_eV": -0.9}], "in_r²SCAN": {"bader_charge_without_and_with_the_hole_e": [0.34, -0.76], "species'_gain_of_bader_electrons_with_the_hole": 0.12, "range_of_the_like_atoms'_initial-state_shifts_from_this_one_eV": [-0.12, 0.16], "correction_for_the_hole's_images_already_included_eV": 2.22}}, {"line": "O 1s", "atom": "O4", "which_is": "surface O bonded to H and In, and to Hf of the species", "atoms_like_it_with_itself": 1, "bond_lengths_ang": {"H": [0.96], "In": [2.16], "species Hf": [2.21]}, "height_over_the_clean_face's_outermost_heavy_atom_ang": 0.8, "binding_energy_eV": {"r²SCAN": 535.7, "HSE06": 535.66, "PBEsol": 535.71}, "shifts": [{"from": "the substrate's own line", "eV": {"r²SCAN": 1.83, "HSE06": 1.84, "PBEsol": 1.66}, "initial-state_part_in_r²SCAN_eV": 0.51, "final-state_part_in_r²SCAN_eV": 1.32}], "in_r²SCAN": {"bader_charge_without_and_with_the_hole_e": [-1.3, -0.82], "correction_for_the_hole's_images_already_included_eV": 2.03}}, {"line": "In 3d5/2", "atom": "In5", "which_is": "surface In bonded to 5 O", "atoms_like_it_with_itself": 1, "bond_lengths_ang": {"O": [2.09, 2.12, 2.13, 2.17, 2.28]}, "height_over_the_clean_face's_outermost_heavy_atom_ang": -1.5, "doubt": "Its energy was slow to settle, probably as electrons drifted into a level that the hole pulls down. So every functional's value may include some or all of that transfer, and a measured line may be split, or lie higher. ", "binding_energy_eV": {"r²SCAN": 448.74, "HSE06": 448.81, "PBEsol": 448.66}, "shifts": [{"from": "the substrate's own line", "eV": {"r²SCAN": 0.5, "HSE06": 0.55, "PBEsol": 0.48}, "initial-state_part_in_r²SCAN_eV": 0.46, "final-state_part_in_r²SCAN_eV": 0.04}], "in_r²SCAN": {"bader_charge_without_and_with_the_hole_e": [1.88, 2.27], "correction_for_the_hole's_images_already_included_eV": 1.8}}, {"line": "O 1s", "atom": "O6", "which_is": "surface O bonded to 3 In, and to Hf of the species", "atoms_like_it_with_itself": 1, "bond_lengths_ang": {"In": [2.17, 2.29, 2.4], "species Hf": [2.04]}, "height_over_the_clean_face's_outermost_heavy_atom_ang": -0.3, "binding_energy_eV": {"r²SCAN": 534.14, "HSE06": 534.11, "PBEsol": 534.31}, "shifts": [{"from": "the substrate's own line", "eV": {"r²SCAN": 0.27, "HSE06": 0.28, "PBEsol": 0.25}, "initial-state_part_in_r²SCAN_eV": 0.12, "final-state_part_in_r²SCAN_eV": 0.15}], "in_r²SCAN": {"bader_charge_without_and_with_the_hole_e": [-1.31, -0.82], "correction_for_the_hole's_images_already_included_eV": 1.95}}], "agreement_of_the_functionals": {"shifts_whose_sign_they_agree_on": 6, "shifts_whose_sign_they_disagree_on": 0, "their_mean_span": "0.07 eV, or 8% of the shifts' mean size"}, "clean_face's_top_atoms'_binding_energies_in_r²SCAN_eV": ["O bonded to H and 2 In, 0.0 Å deep: 535.39", "In bonded to 6 O, 1.2 Å deep: 448.66", "O bonded to H and 3 In, 0.3 Å deep: 536.43", "O bonded to 3 In, 0.8 Å deep: 533.67", "In bonded to 5 O, 1.3 Å deep: 448.44", "O bonded to 4 In, 2.2 Å deep: 533.57", "O bonded to 4 In, 1.9 Å deep: 534.00", "In bonded to 5 O, 1.7 Å deep: 448.78"], "structure": {"about": "In Å, with z along the outward normal. The atoms with lines are numbered, and the rest of the species and the slab's nearest atoms follow.", "cell_ang": [[14.324, 0.0, 0.0], [-7.162, 12.405, 0.0], [0.0, 0.0, 25.0]], "atoms": ["Hf1 0.00 0.00 0.00", "N2 2.14 -0.28 0.35", "C3 3.07 0.66 0.97", "O4 -1.99 0.50 -0.83", "In5 -5.60 0.78 -3.15", "O6 0.12 -0.33 -2.01", "C 0.45 1.88 2.31", "N 0.00 1.84 0.93", "C -0.61 3.10 0.56", "H 1.20 2.67 2.47", "H -0.39 2.08 2.99", "H 0.91 0.94 2.61", "H -1.01 3.07 -0.46", "H 0.11 3.93 0.62", "H -1.44 3.35 1.24", "C -1.50 -2.53 0.56", "N -0.63 -1.53 1.16", "C -0.30 -1.87 2.53", "H -1.74 -2.28 -0.48", "H -2.45 -2.61 1.11", "H -1.03 -3.52 0.55", "H 0.39 -1.14 2.95", "H -1.19 -1.89 3.16", "H 0.18 -2.86 2.59", "C 2.58 -1.65 0.64", "H 1.95 -2.38 0.12", "H 3.62 -1.80 0.33", "H 2.53 -1.87 1.72", "H 2.75 1.69 0.80", "H 3.15 0.51 2.05", "H 4.08 0.55 0.56", "H -2.54 1.12 -0.34", "H 2.87 -0.24 -1.09", "O -7.40 -0.09 -2.56", "O -3.65 1.42 -3.68", "O -5.84 0.76 -5.27", "In -1.72 0.91 -2.93", "In 1.65 0.65 -3.20", "O -5.70 2.84 -2.46", "O -1.82 3.04 -2.48", "O -5.17 -1.44 -3.44", "In -0.15 -2.25 -3.23", "H 1.48 2.60 -1.02", "H 4.63 -3.69 -0.73", "O -1.75 -3.54 -2.61", "O 3.29 -0.32 -2.03", "O 1.38 -3.40 -2.30", "O 1.68 -1.27 -4.13", "O -1.95 -1.02 -3.85", "O -0.01 1.66 -4.08", "O 4.72 -3.58 -1.68", "In -0.03 3.79 -3.27", "O 1.63 2.65 -1.97", "In 3.22 -2.39 -2.88", "In -7.33 -2.03 -3.39"]}, "run_times": ["the ground state of a slab in VASP, in PBEsol and then r²SCAN and then HSE06, with its answer to a field (165 atoms): 5,410 s on 16 vCPUs (AMD EPYC).", "a core hole of a slab in VASP, in PBEsol and then r²SCAN and then HSE06, 6 runs (165 atoms): 3,682 to 4,466 s each on 16 vCPUs (AMD EPYC)."]}